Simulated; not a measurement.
{"formula": "Ba3Sb2P", "space_group": "P-62m", "property": "refractive index and optical absorption", "method": {"name": "r²SCAN+rVV10 by independent particles, moved to HSE06's gap, without excitons, local fields, phonons or spin–orbit coupling", "program": "dft", "known_error": "In our tests on 54 crystals with direct gaps over 1.2 eV, it missed the refractive index measured below the gap by 3% on average, while Abbe numbers were about a quarter too high, and absorption near the edge was often only half the measured."}, "notes": ["Local fields, which are strong in a molecule or a molecular ion, would lower the index most along its bonds, and can halve the birefringence. If p, d or f levels of Sb form a band edge, spin–orbit coupling mixes them, which can brighten a weak or forbidden transition, though not one that parity forbids.", "The remaining notes are on the crystal's structure and ground state.", "Without spin–orbit coupling, a narrow gap in r²SCAN+rVV10 of a compound of Sb, Te, Hg or Tl can be too wide as well as too narrow.", "With spin–orbit coupling a gap in r²SCAN+rVV10 is usually too narrow, so it needn't be nearer the real one than the gap without."], "caution": "Some of these results are doubtful; see the notes after them.", "structure": {"cell": {"a": 8.974, "c": 6.753}, "sites": [["Ba", "3f", 0.2897, 0, 0], ["Ba", "3g", 0.6623, 0, 0.5], ["Sb", "4h", "1/3", "2/3", 0.2134], ["P", "2e", 0, 0, 0.3303]], "relaxed_in": "r²SCAN+rVV10", "starting_structure": "a calculated one from the Open Quantum Materials Database"}, "values": {"refractive_index_at_long_wavelengths": 2.88, "electronic_permittivity": 8.44, "refractive_index_at_589_nm": 3.52, "refractive_index_at_589_nm_by_polarisation": {"across c": 2.88, "along c": 4.81}, "birefringence_at_long_wavelengths": 0.745, "birefringence_at_589_nm": 1.936, "abbe_number": null, "onset_of_direct_absorption_at_1_per_μm_eV": 1.55, "onset_above_band_gap_eV": 0.74, "onset_of_direct_absorption_at_10_per_μm_eV": 1.74, "direct_absorption_at_589_nm_per_μm": 12, "efficiency_of_an_ideal_solar_cell_0.5_μm_thick_by_direct_absorption_percent": 13.7}, "ground_state": {"method": "r²SCAN+rVV10", "program": "dft", "energy_above_hull_meV_per_atom": 28, "magnetic_order": "none"}, "notes_on_the_results": {"notes": ["Every transition is moved up by 0.35 eV, which makes the least direct gap 1.27 eV, as in HSE06. The band gap in HSE06 is 0.81 eV, and without phonons nothing is absorbed between the two.", "The transition across r²SCAN+rVV10's least direct gap, at A, is weak: its Kane energy 2|p|²/m is 0.04 eV, as a mean over polarisations (0.06 across c and 0.00 along c). That is summed over the 2 transitions within about 0.03 eV of the lowest. The first transition at that point whose mean Kane energy is 1 eV or more lies 0.85 eV higher.", "The polarisations' onsets lie close together: their spread, from where one reaches 1 per μm to where all do, is 0.04 eV.", "Up to 8 eV, the mean ε₂, smoothed by 0.1 eV, has peaks of 9.4 at 2.4 eV and 12 at 4.3 eV.", "Light of 589 nm lies above the direct gap, so the index there is the real part of a complex one, which we haven't tested and which can change fast with the wavelength. The mean index doesn't rise from 656 nm to 486, where it is 3.35 and 3.22, so it has no Abbe number.", "The mean indices, the absorption, its onsets and the efficiency are from n and k averaged over the three principal polarisations, whose permittivities are the eigenvalues of the complex tensor. The electronic permittivity is the mean of those eigenvalues in the static limit, and so needn't be the mean index squared. At 589 nm the three polarisations have indices of 2.88, 2.88 and 4.81, and coefficients 4πk/λ of 6.5, 6.5 and 23 per μm. Where the polarisations differ much, a real film or powder can be far from their mean, depending on its grains' size and orientation.", "Sunlight (AM1.5G) offers 53.9 mA/cm² above the band gap of 0.81 eV, of which a film 500 nm thick on a mirror, with no reflection at its front, absorbs 29.2 by direct transitions. With only the radiative loss of a perfect absorber with that gap, a film's efficiency would be 13.7%. With so indirect a gap a real film also absorbs with a phonon's help, as silicon does, and could be far more efficient.", "Spin–orbit coupling, which is left out, narrows the least direct gap by 0.09 eV, and may move the onsets by as much.", "The onsets share the error of HSE06's gap. In our tests on 27 semiconductors to which it gave under 1 eV, HSE06 missed the measured gap by 0.2 eV on average."]}, "run_times": {"this_property": ["HSE06 single point with band energies (12 atoms, 36 k-points, bands at 3 k-points): 36 s on 16 vCPUs (AMD EPYC).", "r²SCAN+rVV10 single point with independent-particle optics (12 atoms, 96 k-points, 174 bands, k·p interpolation between the k-points): 2.2 min on 4 vCPUs (AMD EPYC).", "r²SCAN+rVV10 single point with independent-particle optics (12 atoms, 96 k-points, 1 k-point for the optics, 52 empty bands): 58 s on 4 vCPUs (AMD EPYC).", "Together these used 22 vCPU-minutes."]}}